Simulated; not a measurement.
{"formula": "CdZn3Se4", "space_group": "P-43m", "property": "core-level binding energy in X-ray photoemission", "of": {"line": "Zn 2p3/2"}, "method": {"name": "HSE06 without the valence electrons' spin–orbit coupling, with a core electron taken out of one atom in a supercell of 32 atoms, and the valence electrons relaxed (ΔSCF)", "program": "dft", "known_error": "In our tests without moments, this calculation in HSE06 put 15 measured lines of elements past Ti too low by 0.4 to 2.8 eV, so only differences between one element's crystals should be set against measurements."}, "notes": ["The hole leaves the supercell charged. The DFT code adds 0.35 eV for its periodic images, with the electrons' permittivity of 6.5 that it gives in r²SCAN.", "Counted from the valence band's top, an energy tells as much of that top as of the atom's charge, and a spectrum that is counted from the Fermi level would lie higher.", "The energies are the calculation's own, with no measured line to set their scale. In the supercell, the DFT code's search for a lower state of the electrons was off. Satellites, vibrations and surfaces are left out.", "The remaining notes are on the crystal's structure and ground state.", "The gap in r²SCAN is typically 20 to 30% too narrow, by our tests."], "caution": "The crystal's structure or ground state is in some doubt; see the notes after the results.", "structure": {"cell": {"a": 5.783}, "sites": [["Cd", "1a", 0, 0, 0], ["Zn", "3c", 0, 0.5, 0.5], ["Se", "4e", 0.2615, 0.2615, 0.2615]], "relaxed_in": "r²SCAN", "starting_structure": "a calculated one from the Materials Project"}, "values": {"binding_energy_from_the_valence_band_top_eV": 1018.23, "counted_from": "the valence band's top"}, "ground_state": {"method": "r²SCAN", "program": "dft", "energy_above_hull_meV_per_atom": 14, "magnetic_order": "none"}, "notes_on_the_results": {"notes": ["The same calculation in plain r²SCAN gives 1023.86 eV. Part of that difference is the core's own, and alike in all of the element's crystals.", "The remaining notes are on the crystal's structure and ground state.", "Learned potentials relaxed some other structures of this formula and put them higher, and DFT didn't calculate them, so one may still be lower."]}, "run_times": {"this_property": ["HSE06 single point (8 atoms, 32 k-points): 9 s on 16 vCPUs (AMD EPYC).", "r²SCAN DFPT permittivity and Born charges with their ground state (8 atoms, 5×5×5 k-mesh, 7×7×7 k-mesh for the density and further k-points of its own for the field's response): 71 s on 4 vCPUs (AMD EPYC).", "pydefect, image-charge correction: 2 s on 4 vCPUs (AMD EPYC).", "HSE06 ΔSCF core-level binding energy from a ground state and a spin-polarised core-hole run (32 atoms, 2×2×2 k-mesh): 13 min on 16 vCPUs (AMD EPYC).", "r²SCAN single point (8 atoms, 32 k-points): 6 s on 4 vCPUs (AMD EPYC).", "r²SCAN ΔSCF core-level binding energy from a ground state and a spin-polarised core-hole run (32 atoms, 2×2×2 k-mesh): 33 s on 16 vCPUs (AMD EPYC).", "Together these used 3.7 vCPU-hours."]}}